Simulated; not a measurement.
{"formula": "Ba2Cu(OH)6", "space_group": "P2_1/c", "property": "relaxed structure and formation energy", "method": {"name": "r²SCAN", "program": "dft", "known_error": "On oxides and halides in our tests, it missed measured formation enthalpies by 0.07 eV per atom and volumes by 1% on average. Its competing phases and elements may have used any of our builds. Put on one zero, their energies agreed within 0.13 meV per atom in nine of ten, but about one magnetic run in fifty ended in another state."}, "notes": ["The hull is built from a list of measured and predicted phases of these elements, in the same method. Most of those were relaxed by a learned potential and then loosely by DFT, which in a few left the potential's cell as it was.", "In our tests the cohesive energies of 22 transition metals missed by 0.4 eV per atom on average, and a compound carries its elements' errors in proportion.", "The formation energy leaves out zero-point energy, which matters with so much hydrogen.", "A label such as O1 counts that element's sites, in the structure's order.", "The formation energy is relative to bcc Ba, fcc Cu, O₂ molecules and H₂ molecules.", "Our list of phases has no other structure of this formula, so none was compared.", "r²SCAN can choose the wrong magnetic order, or give one to a crystal that really has none."], "caution": "Some of these results are doubtful; see the notes after them.", "values": {"formation_energy_eV_per_atom": -1.627, "energy_above_hull_meV_per_atom": 0, "cohesive_energy_eV_per_atom": 4.23, "band_gap_eV": 1.94, "gap_is_direct": false, "least_direct_gap_eV": 1.99, "density_g_per_cm3": 4.5, "volume_Å3_per_atom": 10.83, "magnetic_order": "antiferromagnetic", "kind_of_order_is_decided_in_this_method": false, "net_moment_μB_per_formula_unit": 0.0, "dimensions_of_bonding": 3, "is_polar": false, "nearest_neighbours_Å": {"O–H": 0.97, "Cu–O": 1.95, "Ba–O": 2.66}, "neighbours": {"Ba": "8 O at 2.66 to 2.94 Å [1 more O at 3.39 Å]", "Cu": "4 O (2 at 1.95 and 2 at 1.96 Å) [CuO₄ square]", "O1": "1 H at 0.98 Å, 1 Cu at 1.95 Å and 2 Ba at 2.74 and 2.76 Å", "O2": "1 H at 0.98 Å, 1 Cu at 1.96 Å and 3 Ba (1 at 2.72, 1 at 2.91 and 1 at 2.92 Å)", "O3": "1 H at 0.97 Å and 3 Ba (1 at 2.66, 1 at 2.84 and 1 at 2.94 Å)", "H1 and H2": "1 O at 0.98 Å, facing 1 O at 1.85 to 1.89 Å (O–H···O 161 to 170°)", "H3": "1 O at 0.97 Å, facing 1 O at 2.23 Å (O–H···O 153°)"}, "shortest_distances_of_other_pairs_Å": {"Ba–Cu": 3.5}, "lowest_mixture_of_other_formulas": [{"formula": "Ba(OH)2·H2O", "space_group": "Pmc2_1", "share_of_atoms": 0.533, "formation_energy_eV_per_atom": -1.62, "structure_is_from": "the Materials Project"}, {"formula": "Ba(OH)2", "space_group": "P2_1/c", "share_of_atoms": 0.333, "formation_energy_eV_per_atom": -1.939, "structure_is_from": "the Materials Project"}, {"formula": "CuO", "space_group": "C2/c", "share_of_atoms": 0.133, "formation_energy_eV_per_atom": -0.771, "structure_is_from": "the Materials Project"}], "energy_above_that_mixture_meV_per_atom": -14}, "measured": ["Measured at 298 K: a = 6.034 Å, b = 6.438 Å, c = 10.113 Å and β = 124.08° (Chance et al., Inorganic Chemistry, 2013; COD 4336402). The relaxed volume is 0.1% smaller. In the measured cell, the relaxed fractional coordinates put every atom but H within 0.12 Å of its measured place, and every H within 0.19 Å. A measured place of H is often rough, above all where it was found with X-rays, which hardly see H and put it too near the atom that it is bonded to.", "Measured: volume 10.85 Å³/atom (298 K, diffraction)."], "structure": {"cell": {"a": 6.011, "b": 6.504, "c": 10.038, "beta": 124.08}, "sites": [["Ba", "4e", 0.2858, 0.0693, 0.7485], ["Cu", "2a", 0, 0, 0], ["O", "4e", 0.1389, 0.0266, 0.2279], ["O", "4e", 0.1905, 0.7383, 0.0388], ["O", "4e", 0.451, 0.2492, 0.0602], ["H", "4e", 0.2703, 0.5811, 0.7921], ["H", "4e", 0.2789, 0.7372, 0.9814], ["H", "4e", 0.3455, 0.1488, 0.4782]], "relaxed_in": "r²SCAN", "before_relaxation": {"source": "a measured one from the Crystallography Open Database", "space_group": "P2_1/c", "cell": {"a": 6.034, "b": 6.438, "c": 10.113, "beta": 124.08}, "sites": [["Ba", "4e", 0.2823, 0.0674, 0.749], ["Cu", "2a", 0, 0, 0], ["O", "4e", 0.1375, 0.0254, 0.2262], ["O", "4e", 0.1949, 0.7374, 0.0393], ["O", "4e", 0.4322, 0.242, 0.058], ["H", "4e", 0.256, 0.565, 0.778], ["H", "4e", 0.268, 0.725, 0.994], ["H", "4e", 0.36, 0.165, 0.495]]}}, "notes_on_the_results": {"notes": ["DFT reaches this structure both by itself and after a learned potential has taken the relaxation's first steps. No distortion of lower symmetry was looked for, except any that an order of spins or orbitals brings, so the crystal may be unstable against one.", "The lowest orders that were compared lie within 1 meV per magnetic atom of each other, so in this method the crystal would order only below about 10 K, if at all, unless other pairs of spins couple more strongly.", "Through its 8 O, Ba shares edges with 4 Ba and 1 Cu, and corners with 6 Ba and 3 Cu. Through its 4 O, Cu shares edges with 2 Ba, and corners with 6 Ba.", "The relaxed crystal is itself among the listed phases, and the Materials Project or the COD lists a sample in its space group.", "The magnetic order is undecided, since the lowest states are too close to rank with confidence.", "The gap depends on the order: in r²SCAN and on the same k-points, another state, with a net moment of 1.0 μB per formula unit, has a gap that is 0.12 eV narrower.", "The band gap is indirect, from Γ to the zone-boundary point k = (0, 0.5, 0). The least direct gap lies at a point near k = (0.23, 0.27, −0.12). Here k is in the reciprocal axes of the conventional cell.", "Without a U, the gap in r²SCAN of a compound with moments on an open d shell can be several times too narrow."]}, "run_times": {"relaxation_and_ground_state": ["The learned potential PET-MAD, first guess at the structure, which DFT may not use (30 atoms): 12 s on 4 vCPUs (Intel Xeon).", "r²SCAN single point, 15 runs (spin-polarised): from 9 s (30 atoms, 36 k-points, light settings) to 28 s (30 atoms, 120 k-points) on 16 vCPUs (AMD EPYC), summing to 4.0 min.", "r²SCAN single point (30 atoms, 36 k-points, light settings): 10 s on 4 vCPUs (AMD EPYC).", "r²SCAN relaxation, 2 runs (30 atoms, spin-polarised): 17 s (24 k-points, 7 steps) and 28 s (36 k-points, 6 steps) on 16 vCPUs (AMD EPYC).", "r²SCAN single point with band energies, 2 runs (30 atoms, 120 k-points, spin-polarised): 35 s (bands at 67 k-points) and 61 s (bands at 111 k-points) on 16 vCPUs (AMD EPYC).", "Together these used 1.7 vCPU-hours."]}}